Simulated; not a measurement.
{"formula": "Ba4P2S", "space_group": "Fd-3m", "property": "large polarons", "method": {"name": "r²SCAN+rVV10, by Fröhlich's model and Feynman's solution of it, from the band masses, the Born charges and the vibrations at Γ, with the response to a field in r²SCAN", "program": "dft", "known_error": "In our tests on six simple semiconductors and halides, the electrons' coupling lay within 20% of the value that follows from measurements in five (listed by Devreese, arXiv:cond-mat/0004497) and was half of it in CuCl (whose measured phonon we took from memory), and holes, edges of d or f bands and compounds of Pb, Bi or Po weren't tested."}, "notes": ["Masses are in electron masses, at the polar phonons' energy from each band edge, and α is the Fröhlich coupling. The model leaves out short-range forces, which can trap a carrier whatever its α.", "The remaining notes are on the crystal's structure and ground state.", "The gap in r²SCAN+rVV10 is typically 20 to 30% too narrow, by our tests."], "caution": "Some of these results are doubtful; see the notes after them.", "values": {"electron_frohlich_coupling": 1.51, "electron_polaron_binding_meV": 44, "electron_polaron_mass_m_e": 0.62, "hole_frohlich_coupling": 3.24, "hole_polaron_binding_meV": 96, "hole_polaron_mass_m_e": 4.8, "mean_longitudinal_polar_phonon_meV": 28}, "structure": {"origin_choice": 2, "cell": {"a": 13.28}, "sites": [["Ba", "32e", 0.2395, 0.2395, 0.2395], ["P", "16c", 0, 0, 0], ["S", "8b", 0.375, 0.375, 0.375]], "relaxed_in": "r²SCAN+rVV10", "starting_structure": "a calculated one from the Alexandria database"}, "ground_state": {"method": "r²SCAN+rVV10", "program": "dft", "energy_above_hull_meV_per_atom": 153, "magnetic_order": "none"}, "notes_on_the_results": {"notes": ["ε∞ is 4.99 and ε₀ is 9.85, and 1/ε∞ − 1/ε₀, as a mean over directions, is 0.0988. The longitudinal polar modes that screen most lie at about 30 meV.", "Electrons, at Γ: the conductivity mass is 0.47, and α uses ⟨√m⟩² = 0.47. Summed over the polar modes, α is 1.51, and with a mean phonon of 28 meV the length √(ħ/2mω) is 16.9 Å. The polaron is bound by 43.6 meV, and its mass is 0.62.", "Holes, at Γ: the conductivity mass is 2.4, and α uses ⟨√m⟩² = 2.2, over 3 bands. Summed over the polar modes, α is 3.24, and with a mean phonon of 28 meV the length √(ħ/2mω) is 7.9 Å. The polaron is bound by 95.9 meV, and its mass is 4.8. The bands' mixing, which is left out, would make the polaron heavier. Another valley at L, 0.05 eV further from the gap, is left out.", "With so narrow a calculated gap, ε∞ and a light band's mass can be far off, and the polarons' values with them.", "The remaining notes are on the crystal's structure and ground state.", "The crystal lies 153 meV per atom above another structure of this formula, one from our own calculations in space group I-42d."]}, "run_times": {"this_property": ["r²SCAN+rVV10 finite-difference Γ-point phonons with their ground state (14 atoms, 4×4×4 k-mesh): 54 s on 16 vCPUs (Intel Xeon).", "r²SCAN DFPT permittivity and Born charges with their ground state (14 atoms, 4×4×4 k-mesh, further k-points of its own for the field's response): 16 s on 16 vCPUs (AMD EPYC).", "r²SCAN+rVV10 single point with band energies (14 atoms, 16 k-points, bands at 49 k-points): 20 s on 16 vCPUs (Intel Xeon).", "r²SCAN+rVV10 single point with band energies, 3 runs (14 atoms, 16 k-points, bands at 3 k-points): 11 s each on 4 vCPUs (Intel Xeon), summing to 33 s.", "Together these used 26 vCPU-minutes."]}}